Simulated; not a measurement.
{"formula": "C14H12ClIN2O3", "space_group": "P-1", "property": "relaxed structure and formation energy", "method": {"name": "r²SCAN+rVV10", "program": "dft", "known_error": "On molecular and organic crystals with hydrogen in our tests, none with a Hubbard U, it put 14 formation energies 0.1 eV per atom below their measured enthalpies, and made volumes 5% too small, on average. Its competing phases and elements may have used any of our builds. Put on one zero, their energies agreed within 0.13 meV per atom in nine of ten, but about one magnetic run in fifty ended in another state."}, "notes": ["The values with spin–orbit coupling rest on a further run, with no atom moved. All the others leave it out.", "The hull is built from a list of measured and predicted phases of these elements, in the same method. Most of those were relaxed by a learned potential and then loosely by DFT, which in a few left the potential's cell as it was.", "The formation energy leaves out zero-point energy, which matters with so much hydrogen, and in our tests those of compounds rich in N–H bonds lay 0.06 to 0.19 eV per atom below their measured enthalpies.", "The cohesive energy is relative to free atoms, and not to free molecules.", "An organic compound can lie far above the hull and still keep, since its bonds change only over high barriers.", "The groups are judged by their atoms' distances, and leave out bonds to metals.", "A label such as C1 counts that element's sites, in the structure's order.", "The formation energy is relative to graphite, H₂ molecules, O₂ molecules, N₂ molecules, solid I₂ and Cl₂ molecules.", "Our list of phases has no other structure of this formula, so none was compared.", "In a crystal of molecules, the gap in r²SCAN+rVV10 was typically 35 to 45% narrower than by G₀W₀ in our tests."], "values": {"formation_energy_eV_per_atom": -0.226, "energy_above_hull_meV_per_atom": 250, "cohesive_energy_eV_per_atom": 4.98, "band_gap_eV": 3.22, "gap_is_direct": false, "least_direct_gap_eV": 3.31, "density_g_per_cm3": 1.95, "volume_Å3_per_atom": 10.8, "magnetic_order": "none", "formation_energy_with_spin_orbit_eV_per_atom": -0.225, "band_gap_with_spin_orbit_eV": 3.21, "least_direct_gap_with_spin_orbit_eV": 3.29, "covalent_groups_of_non_metals_per_formula_unit": {"C7H5ClO2": 1, "C7H7IN2O": 1}, "dimensions_of_bonding": 0, "is_polar": false, "nearest_neighbours_Å": {"H–N": 1.03, "H–O": 1.04, "C–H": 1.08, "C–O": 1.22, "C–N": 1.33, "C–C": 1.38, "C–Cl": 1.73, "C–I": 2.09}, "neighbours": {"C1, C2, C6, C8, C9 and C10": "1 H at 1.08 Å and 2 C at 1.38 to 1.40 Å (C–C–C 119 to 121°)", "C3": "2 N at 1.34 and 1.38 Å and 1 C at 1.40 Å", "C4": "2 C at 1.38 and 1.39 Å (119° apart) and 1 I at 2.09 Å", "C5": "2 C at 1.39 Å (122° apart) and 1 Cl at 1.73 Å", "C7": "3 H (2 at 1.09 and 1 at 1.10 Å) and 1 C at 1.50 Å", "C11": "1 H at 1.08 Å, 1 N at 1.33 Å and 1 C at 1.38 Å (N–C–C 122°)", "C12": "1 O at 1.22 Å, 1 N at 1.37 Å and 1 C at 1.50 Å", "C13": "3 C (1 at 1.39, 1 at 1.40 and 1 at 1.48 Å)", "C14": "2 O at 1.23 and 1.32 Å (123° apart) and 1 C at 1.48 Å", "H1, H3, H4, H5, H6, H7, H8, H9, H10 and H11": "1 C at 1.08 to 1.10 Å", "H2": "1 N at 1.03 Å, facing 1 O at 1.91 Å (N–H···O 178°)", "H12": "1 O at 1.04 Å, facing 1 N at 1.57 Å (O–H···N 169°)", "O1 and O2": "1 C at 1.22 to 1.23 Å", "O3": "1 H at 1.04 Å and 1 C at 1.32 Å", "N1": "1 H at 1.03 Å and 2 C at 1.37 and 1.38 Å (C–N–C 128°)", "N2": "2 C at 1.33 and 1.34 Å (120° apart)", "I": "1 C at 2.09 Å", "Cl": "1 C at 1.73 Å"}, "lowest_mixture_of_other_formulas": [{"formula": "C", "share_of_atoms": 0.409}, {"formula": "H2O", "space_group": "R-3", "share_of_atoms": 0.182, "formation_energy_eV_per_atom": -1.067, "structure_is_from": "the Materials Project"}, {"formula": "NH4Cl", "space_group": "P-43m", "share_of_atoms": 0.182, "formation_energy_eV_per_atom": -0.706, "structure_is_from": "the Materials Project"}, {"formula": "NH4I", "space_group": "P4/nmm", "share_of_atoms": 0.182, "formation_energy_eV_per_atom": -0.499, "structure_is_from": "the Materials Project"}, {"formula": "CO2", "space_group": "Pa-3", "share_of_atoms": 0.045, "formation_energy_eV_per_atom": -1.384, "structure_is_from": "the Materials Project"}], "energy_above_that_mixture_meV_per_atom": 250}, "structure": {"cell": {"a": 4.385, "b": 11.393, "c": 14.548, "alpha": 79.05, "beta": 91.75, "gamma": 88.45}, "sites": [["C", "2i", 0.0197, 0.3218, 0.4688], ["C", "2i", 0.0174, 0.1228, 0.5651], ["C", "2i", 0.0268, 0.5115, 0.1584], ["C", "2i", 0.099, 0.7256, 0.8219], ["C", "2i", 0.1137, 0.2019, 0.4875], ["C", "2i", 0.1057, 0.3231, 0.1113], ["C", "2i", 0.1643, 0.839, 0.0952], ["C", "2i", 0.1718, 0.4428, 0.1014], ["C", "2i", 0.1829, 0.8355, 0.3756], ["C", "2i", 0.1764, 0.6375, 0.4704], ["C", "2i", 0.2261, 0.6533, 0.7659], ["C", "2i", 0.2358, 0.7092, 0.0955], ["C", "2i", 0.2796, 0.7155, 0.3925], ["C", "2i", 0.4886, 0.6714, 0.3275], ["H", "2i", 0.0051, 0.128, 0.9613], ["H", "2i", 0.1018, 0.3286, 0.8098], ["H", "2i", 0.1002, 0.3818, 0.4081], ["H", "2i", 0.0704, 0.8526, 0.161], ["H", "2i", 0.0969, 0.0302, 0.5784], ["H", "2i", 0.216, 0.2704, 0.0664], ["H", "2i", 0.2646, 0.8962, 0.3154], ["H", "2i", 0.2531, 0.5447, 0.4843], ["H", "2i", 0.3289, 0.4831, 0.0501], ["H", "2i", 0.37, 0.8898, 0.0813], ["H", "2i", 0.384, 0.687, 0.7119], ["H", "2i", 0.3381, 0.4733, 0.7056], ["O", "2i", 0.389, 0.2622, 0.7364], ["O", "2i", 0.4325, 0.6753, 0.0478], ["O", "2i", 0.473, 0.4461, 0.6557], ["N", "2i", 0.0537, 0.6332, 0.1526], ["N", "2i", 0.163, 0.5379, 0.7756], ["I", "2i", 0.2286, 0.9034, 0.8067], ["Cl", "2i", 0.3517, 0.1494, 0.41]], "relaxed_in": "r²SCAN+rVV10", "before_relaxation": {"source": "a measured one from the Crystallography Open Database", "space_group": "P-1", "cell": {"a": 4.35, "b": 11.572, "c": 15.438, "alpha": 78.04, "beta": 88.92, "gamma": 87.75}, "sites": [["C", "2i", 0.0121, 0.3213, 0.4702], ["C", "2i", 0.0187, 0.1261, 0.5643], ["C", "2i", 0.0244, 0.5139, 0.1585], ["C", "2i", 0.0849, 0.7215, 0.8185], ["C", "2i", 0.1094, 0.2035, 0.4881], ["C", "2i", 0.1131, 0.3291, 0.1141], ["C", "2i", 0.1535, 0.8395, 0.0931], ["C", "2i", 0.1707, 0.4478, 0.1024], ["C", "2i", 0.1777, 0.8322, 0.3763], ["C", "2i", 0.1808, 0.6383, 0.4698], ["C", "2i", 0.2144, 0.6521, 0.7638], ["C", "2i", 0.2223, 0.7112, 0.0924], ["C", "2i", 0.2776, 0.7142, 0.3927], ["C", "2i", 0.4839, 0.6705, 0.3275], ["H", "2i", 0.0067, 0.1293, 0.9501], ["H", "2i", 0.0668, 0.3332, 0.8116], ["H", "2i", 0.0769, 0.3732, 0.4176], ["H", "2i", 0.082, 0.8471, 0.1523], ["H", "2i", 0.0897, 0.0458, 0.5757], ["H", "2i", 0.2081, 0.2826, 0.0763], ["H", "2i", 0.2443, 0.8846, 0.3242], ["H", "2i", 0.2485, 0.5575, 0.4811], ["H", "2i", 0.3073, 0.4841, 0.057], ["H", "2i", 0.3406, 0.8841, 0.0777], ["H", "2i", 0.3462, 0.6873, 0.7167], ["H", "2i", 0.3567, 0.4649, 0.6941], ["O", "2i", 0.4016, 0.2639, 0.7361], ["O", "2i", 0.4157, 0.6788, 0.0441], ["O", "2i", 0.4728, 0.445, 0.6552], ["N", "2i", 0.0463, 0.6351, 0.151], ["N", "2i", 0.1603, 0.5363, 0.775], ["I", "2i", 0.1991, 0.8989, 0.7996], ["Cl", "2i", 0.3467, 0.1511, 0.4117]]}}, "measured": ["Measured at 200 K: a = 4.350 Å, b = 11.572 Å, c = 15.438 Å, α = 78.04°, β = 88.92° and γ = 87.75° (Abeysekera et al., Chemical Communications, 2022; COD 7130408). The relaxed volume is 6.2% smaller. In the measured cell, the relaxed fractional coordinates put every atom within 0.24 Å of its measured place."], "notes_on_the_results": {"notes": ["DFT reaches this structure both by itself and after a learned potential has taken the relaxation's first steps. No distortion of lower symmetry was looked for, except any that an order of spins or orbitals brings, so the crystal may be unstable against one.", "Its volume ends 6% smaller than in the measured structure from which it began. The calculation leaves out thermal and zero-point expansion.", "The strongest bonds, judged by their lengths, form separate C₇H₇ON₂I and C₇H₅O₂Cl groups, and the shortest contact between those is H–N at 1.57 Å. Between atoms other than H it is O–N at 2.60 Å.", "No moments survive from a start with parallel spins.", "The band gap is indirect, from the zone-boundary point k = (0.5, 0.5, 0) to the zone-boundary point k = (0, 0.5, 0). The least direct gap lies at the zone-boundary point k = (0.5, 0.5, 0). Here k is in the reciprocal axes of the conventional cell."]}, "run_times": {"relaxation_and_ground_state": ["The learned potential PET-MAD, first guess at the structure, which DFT may not use (66 atoms): 38 s on 4 vCPUs (Intel Xeon).", "r²SCAN+rVV10 single point, 3 runs (66 atoms): from 7 s (12 k-points) to 26 s (16 k-points, spin-polarised) on 16 vCPUs, summing to 49 s.", "r²SCAN+rVV10 relaxation, 5 runs (66 atoms): from 19 s (16 k-points, 2 steps) to 52 s (12 k-points, 14 steps) on 16 vCPUs, summing to 2.4 min.", "r²SCAN+rVV10 single point with band energies, 2 runs (66 atoms, 16 k-points): 23 s (bands at 45 k-points) and 26 s (bands at 74 k-points) on 16 vCPUs (AMD EPYC).", "r²SCAN+rVV10+SOC single point with band energies (66 atoms, 12 k-points, bands at 10 k-points): 30 s on 16 vCPUs (AMD EPYC).", "Together these used 75 vCPU-minutes."]}}